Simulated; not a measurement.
{"formula": "Nb4Co2C", "space_group": "Fd-3m", "property": "electric field gradients and quadrupole couplings", "method": {"name": "r²SCAN", "program": "dft", "known_error": "In our tests on 74 crystals, none a known magnet or with a U, 83 quadrupole couplings lay typically 10% from the measured ones, but small ones can be far off, and in four salts with nearly degenerate d orbitals Fe's Mössbauer splittings were mostly 1.6 to 3 times too large."}, "notes": ["The gradients are for atoms at rest. Vzz is the tensor's principal value of largest size. A coupling is the size of eQVzz/h, for the isotope's tabulated quadrupole moment Q (Stone, IAEA, INDC(NDS)-0833, 2021). A site's number counts its element's sites in the structure's order.", "The gradients are those of the magnetic state, whose order, uneven filling of the orbitals or slight distortion can give a site a gradient or an asymmetry that the structure's symmetry forbids. Where it makes a site's atoms differ, the largest is given. An NQR line leaves out the hyperfine field of that order, which would split it.", "The remaining notes are on the crystal's structure and ground state.", "r²SCAN puts the magnetic metals Cr, Fe and Co too low in energy beside many of their compounds, so one that has been made can seem unstable, most of all where that element is among its competing phases.", "r²SCAN can give a metal moments that are too large, or that the real one lacks, and can choose the wrong order."], "caution": "Some of these results are doubtful; see the notes after them.", "values": {"sites": {"Nb1": {"Vzz_1e21_V_per_m2": 1.49, "asymmetry": 0.0, "Vzz_axis": "along ⟨111⟩", "isotope": "93Nb", "quadrupole_coupling_size_MHz": 11.5, "highest_NQR_line_MHz": 1.92}, "Nb2": {"Vzz_1e21_V_per_m2": -9.23, "asymmetry": 0.13, "Vzz_axis": "along ⟨110⟩", "isotope": "93Nb", "quadrupole_coupling_size_MHz": 71.4, "highest_NQR_line_MHz": 11.9}, "Co": {"Vzz_1e21_V_per_m2": 1.68, "asymmetry": 0.0, "isotope": "59Co", "quadrupole_coupling_size_MHz": 17.1, "highest_NQR_line_MHz": 3.66}, "C": {"Vzz_1e21_V_per_m2": -0.04, "asymmetry": 0.0}}}, "structure": {"origin_choice": 2, "cell": {"a": 11.683}, "sites": [["Nb", "16c", 0, 0, 0], ["Nb", "48f", 0.4391, 0.125, 0.125], ["Co", "32e", 0.2071, 0.2071, 0.2071], ["C", "16d", 0.5, 0.5, 0.5]], "relaxed_in": "r²SCAN", "starting_structure": "a calculated one from the Materials Project"}, "ground_state": {"method": "r²SCAN", "program": "dft", "energy_above_hull_meV_per_atom": 25, "magnetic_order": "ferromagnetic"}, "notes_on_the_results": {"notes": ["By Löwdin's projections, Nb1's d orbitals hold 4.48 electrons, and dxy + dx²−y² − (dxz + dyz)/2 − dz² is −0.07, with z along the axis of Vzz; Nb2's d orbitals hold 4.19 electrons, and dxy + dx²−y² − (dxz + dyz)/2 − dz² is +0.09, with z along the axis of Vzz. These counts move charge from anions to cations, so they compare only between sites with like neighbours, and to about 0.03 electron. A positive imbalance makes Vzz more positive, but uneven p orbitals, which aren't counted, often outweigh it.", "At Co and C, a coarser mesh of k-points may change the gradient by up to a quarter, or by 0.04 × 10²¹ V/m² where it is small."]}, "run_times": {"this_property": ["r²SCAN single point with electric field gradients, 2 runs (28 atoms, spin-polarised): 51 s (7×7×7 k-mesh) and 51 s (5×5×5 k-mesh) on 16 vCPUs (AMD EPYC).", "r²SCAN single point (28 atoms, 6×6×6 k-mesh, spin-polarised): 58 s on 16 vCPUs (AMD EPYC).", "Together these used 43 vCPU-minutes."]}}